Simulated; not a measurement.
{"formula": "Y2NiRhB2N2", "space_group": "P-4m2", "property": "orbital make-up of the electronic states", "method": {"name": "r²SCAN, with Löwdin's projections of the states", "program": "our DFT code", "known_error": "In our tests on 61 crystals, our DFT code and VASP agreed within 0.05 eV on a centre and 1 point on a share nine times in ten, but another choice of orbitals often changes a share by 10 to 60% of itself, and typically moves a centre by 0.1 eV, or by 0.3 for an early metal's d and 0.7 for a metal's p."}, "notes": ["Our DFT code projects the states on free atoms' orbitals, made orthogonal by Löwdin's method, and our own script averages over energy, so counts and shares are approximate.", "A shell's centre is the mean energy of the middle 80% of its filled states, over all its element's atoms, and its marks are the means around their 10% and 90% points. Its count includes its share of the bonds, so a formally empty shell has one too.", "What a shell has below the lowest energy that is counted, as in the 2s bands of N, O and F, is left out, so its count can be short.", "Energies are from the Fermi level, and states are counted down to −12 eV. A shell may have gaps between its marks, so its centre is a mean and needn't be a level. Weight in a distant band can pull a mark far out, and the centre too.", "Densities of states are of both spins, and are converged to about 5%, except beside narrow peaks and in dips. Those at the Fermi level are averaged over about 0.1 eV, so beside a steep edge they take in its tail.", "The rest of the states lies in shells that aren't named, such as most elements' outer s, or in no orbital, as between the atoms. Most metals' empty p shells aren't projected on, so their neighbours' counts and shares take in part of that weight.", "The d shell of Y is wide enough to take in part of the neighbours' states, so its weight in the filled states and at the Fermi level can be too high."], "values": {"filled_shells": {"Y 4d": {"electrons_per_atom": 1.6, "centre_eV": -4.09, "lower_mark_eV": -7.6, "upper_mark_eV": -0.7}, "Ni 3d": {"electrons_per_atom": 8.8, "centre_eV": -2.53, "lower_mark_eV": -4.7, "upper_mark_eV": -1.4}, "Rh 4d": {"electrons_per_atom": 8.2, "centre_eV": -3.8, "lower_mark_eV": -6.6, "upper_mark_eV": -1.6}, "B 2p": {"electrons_per_atom": 2.2, "centre_eV": -4.99, "lower_mark_eV": -7.2, "upper_mark_eV": -1.4}, "N 2p": {"electrons_per_atom": 4.1, "centre_eV": -4.93, "lower_mark_eV": -7.4, "upper_mark_eV": -2.5}}, "states_at_the_fermi_level_per_eV_per_atom": 0.32, "mean_states_per_eV_per_atom_in_ranges_from_the_fermi_level": {"−1.5 to 0 eV": 0.26, "−0.3 to 0 eV": 0.24, "0 to 0.3 eV": 0.38, "0 to 1.5 eV": 0.33}, "shares_at_the_fermi_level_percent": {"Y 4d": 30, "Rh 4d": 18, "Ni 3d": 16, "B 2p": 12, "N 2p": 8, "the rest": 16}, "states_at_the_fermi_level_per_eV_per_atom_of_its_element": {"Y 4d": 0.38, "Ni 3d": 0.4, "Rh 4d": 0.47, "B 2p": 0.16, "N 2p": 0.1}}, "structure": {"cell": {"a": 3.561, "c": 7.528}, "sites": [["Y", "2g", 0, 0.5, 0.3361], ["Ni", "1a", 0, 0, 0], ["Rh", "1b", 0.5, 0.5, 0], ["B", "2g", 0, 0.5, 0.8411], ["N", "2g", 0, 0.5, 0.645]], "relaxed_in": "r²SCAN", "starting_structure": "a calculated one from the Open Quantum Materials Database"}, "ground_state": {"method": "r²SCAN", "program": "our DFT code", "energy_above_hull_meV_per_atom": 0, "magnetic_order": "none"}, "notes_on_the_results": {"notes": ["Within 1.5 eV of the Fermi level the density of states, per eV and atom and averaged over about 0.1 eV, is highest (0.56) at the lower end of that range. Within 1.5 eV of the Fermi level it is lowest (0.11) at −0.40 eV."]}, "run_times": {"this_property": ["Our DFT code, r²SCAN single point with density of states (8 atoms, 500 k-points, 2,916-point k-mesh for the density of states): 65 s on 4 vCPUs (AMD EPYC)."]}}